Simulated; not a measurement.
{"property": "core-level binding energies and their shifts (XPS)", "surface": "bare RuAl(110)", "species": "MoF6 (molybdenum hexafluoride), adsorbed whole. Its Mo is bonded to 1 Ru of the surface; 4 of its F are each bonded to 1 Al of the surface; 1 of its F is bonded to 1 Ru of the surface.", "series": ["Core levels after adsorption of compounds of Mo on bare RuAl(110), changing the ligands", "Core levels after adsorption of the compounds MF6 on bare RuAl(110), changing the central atom M", "Core levels after adsorption of MoF6 on bare silicides and aluminides, changing the compound"], "slab": "The slab was cut from the bulk crystal, with 4 atomic layers. The lowest 2 are held at the bulk's places. Here its cell has 32 Ru, 32 Al, Mo and 6 F in all, on 1.00 nm², which makes 1.00 of the added species per nm².", "definition": "A binding energy is the energy that takes one electron out of that atom's core shell, with the other electrons relaxed and the nuclei held, as in the main line of an X-ray photoelectron spectrum (XPS). It counts from the Fermi level. For a shift from a gas, the clean face's work function is added. A shift is this line less the other, so that a positive one is a higher binding energy. Its initial-state part is the change in the depth of the shell's Kohn–Sham level without a hole, and its final-state part is the rest, which is negative where the hole is better screened. Satellites, multiplets and vibrations are left out.", "method": "Plane-wave PAW DFT in VASP 6.6.1, in r²SCAN, RPBE and PBEsol, all on that one structure, with a cutoff of 450 eV, real-space projectors, Gaussian smearing of 0.15 eV, a Γ-centred 3×3 mesh, and the Coulomb kernel cut off across the vacuum. The PAW files are Ru, Al_GW, Mo_sv and F. Each energy is the difference of two self-consistent total energies, with and without the hole (ΔSCF). The hole is spherical and has no spin, and the rest of the core is frozen. The runs have no spin. The electron goes to the Fermi level. Our own classical correction, for a charge and its mirror image with the calculated dipole, takes out the repulsion of the hole's periodic images. Charges are Bader's, from critic2, and count the hole's own. They're only a rough guide to a shift, since a hole makes its atom's basin swell, and the border between two atoms of one element moves easily. So a species' gain of Bader electrons overstates what the hole draws from the slab, most of all where its atom is bonded to the surface. A bond here is a distance within about 0.4 Å of the sum of two covalent radii.", "scale": "The calculation gives only differences, so each functional is made to match one measured line of each element, which no shift depends on: Mo 3d5/2 at 227.9 eV from the Fermi level in molybdenum (as given by the X-Ray Data Booklet); F 1s at 694.31 eV in HF gas (as given by Beach, 1985); Ru 3d5/2 at 280 eV from the Fermi level in ruthenium (as given by the X-Ray Data Booklet); Al 2p3/2 at 72.7 eV from the Fermi level in aluminium (as given by Preobrajenski et al., 2021).", "known_errors": "Our lab check was on faces of metals, clean and with atoms or small molecules. r²SCAN missed 19 measured shifts of the substrate's own top atoms by 0.07 eV on average, or 20% of their mean size (RPBE by 0.06 eV and PBEsol by 0.06 eV), and by 0.1 at most, and had the right sign in 15 of the 15 of 0.2 eV or more. It missed 34 binding energies by 0.20 eV on average, or 0.05% (RPBE by 0.26 eV and PBEsol by 0.27 eV), and by 0.7 at most. In a change of those from one species or surface to another it missed by 0.29 eV, or 23% of the changes' mean size. That met our own marks. It had no case like this one, with such a species on this sort of substrate, so these values' errors may be larger. A transition metal's own line in a compound is less sure: r²SCAN missed 6 measured shifts of Ti, Cr, Fe and Co between gases by 0.45 eV on average, or 18% (HSE06 by 0.30 eV). The scale of Mo, Ru and Al is set in a metallic crystal, and carries over to other materials less well. On such scales r²SCAN's binding energies of gases were off from measurements by -0.1 to +0.1 eV for Sn, -1.2 to -0.3 eV for Ti, -1.1 to -0.3 eV for Cr, +0.3 to +0.4 eV for Fe and +0.2 to +0.9 eV for Co (at most 0.3%), and no other element was tested. A distance between such a line and another element's has that error too, and shifts between like compounds should be surer. On the molecules by which we chose the PAW files, r²SCAN's shifts differed on average from those of all-electron PySCF, whose whole core relaxes, by 0.17 eV for Mo (3%; 4 molecules; 0.04 eV in the final-state part alone), 0.03 eV for F (3%; 8 molecules; 0.01 eV in the final-state part alone), 0.34 eV for Ru (5%; 3 molecules; 0.07 eV in the final-state part alone) and 0.15 eV for Al (6%; 6 molecules; 0.09 eV in the final-state part alone). In tests on Al, Cu or Ru, a line moved by 0.02 eV on average and 0.07 at most with the holes twice as far apart, at the same coverage (6 holes, in PBEsol); by 0.01 eV on average and 0.02 at most with a finer k-mesh (6 holes, in PBEsol); by 0.04 eV on average and 0.14 at most with a cutoff of 600 eV and exact projectors (6 holes, in r²SCAN). At the top of a tall species the holes' distance moved one by 0.11 eV. No thicker slab of a metal was tested. No shift of a surface species from a free molecule was checked against measurements, and such a one also has the error of the face's vacuum level. The lines are for this coverage, and include the field of the species in the other cells. In three PBEsol tests outside metals, a quarter of the coverage moved a line by 0.14 to 0.37 eV, or 14 to 27% of the species' change to the vacuum level. A line also depends on its structure: bonds 0.02 Å shorter moved one molecule's Hf 4f by 0.22 eV.", "doubts_on_the_structure": ["It counts as whole, but has 2 Mo–F bonds stretched by over 18%, and so has gone part of the way to a reaction."], "substrate": {"about": "Its own lines are of a hole in a supercell of 128 atoms of the bulk crystal, at the slab's calculated lattice. The scales' crystals have lattices of their own, so even a pure metal's line can differ a little from the one that sets its scale.", "binding_energy_eV": {"Ru 3d5/2": {"r²SCAN": 278.67, "RPBE": 278.71, "PBEsol": 278.68}, "Al 2p3/2": {"r²SCAN": 71.62, "RPBE": 71.71, "PBEsol": 71.67}}, "clean_face's_work_function_eV": {"r²SCAN": 4.75, "RPBE": 4.58, "PBEsol": 4.8}, "work_function_with_the_species_in_r²SCAN_eV": 5.71}, "lines": [{"line": "Mo 3d5/2", "atom": "Mo1", "which_is": "Mo in MoF6, bonded to 6 F, and to Ru of the surface", "atoms_like_it_with_itself": 1, "bond_lengths_ang": {"F": [1.88, 1.93, 2.09, 2.09, 2.25, 2.26], "surface Ru": [2.3]}, "height_over_the_clean_face's_outermost_heavy_atom_ang": 1.9, "binding_energy_eV": {"r²SCAN": 230.22, "RPBE": 230.07, "PBEsol": 230.07}, "shifts": [{"from": "free MoF6's Mo bonded to 6 F", "eV": {"r²SCAN": -8.71, "RPBE": -8.27, "PBEsol": -8.04}, "initial-state_part_in_r²SCAN_eV": -4.08, "final-state_part_in_r²SCAN_eV": -4.63}], "in_r²SCAN": {"bader_charge_without_and_with_the_hole_e": [2.16, 1.76], "species'_gain_of_bader_electrons_with_the_hole": 1.27, "correction_for_the_hole's_images_already_included_eV": 0.0}}, {"line": "F 1s", "atom": "F2", "which_is": "F in MoF6, bonded to Mo, and to Al of the surface", "atoms_like_it_with_itself": 2, "bond_lengths_ang": {"Mo": [2.26], "surface Al": [1.81]}, "height_over_the_clean_face's_outermost_heavy_atom_ang": 1.8, "binding_energy_eV": {"r²SCAN": 684.23, "RPBE": 684.15, "PBEsol": 684.27}, "shifts": [{"from": "free MoF6's F bonded to Mo", "eV": {"r²SCAN": -4.16, "RPBE": -4.16, "PBEsol": -4.02}, "initial-state_part_in_r²SCAN_eV": -1.78, "final-state_part_in_r²SCAN_eV": -2.38}], "in_r²SCAN": {"bader_charge_without_and_with_the_hole_e": [-0.82, -0.1], "species'_gain_of_bader_electrons_with_the_hole": 0.48, "correction_for_the_hole's_images_already_included_eV": -0.01}}, {"line": "F 1s", "atom": "F3", "which_is": "F in MoF6, bonded to Mo, and to Al of the surface", "atoms_like_it_with_itself": 2, "bond_lengths_ang": {"Mo": [2.09], "surface Al": [1.85]}, "height_over_the_clean_face's_outermost_heavy_atom_ang": 1.9, "binding_energy_eV": {"r²SCAN": 684.79, "RPBE": 684.7, "PBEsol": 684.83}, "shifts": [{"from": "free MoF6's F bonded to Mo", "eV": {"r²SCAN": -3.61, "RPBE": -3.6, "PBEsol": -3.47}, "initial-state_part_in_r²SCAN_eV": -1.3, "final-state_part_in_r²SCAN_eV": -2.31}], "in_r²SCAN": {"bader_charge_without_and_with_the_hole_e": [-0.79, -0.09], "species'_gain_of_bader_electrons_with_the_hole": 0.54, "correction_for_the_hole's_images_already_included_eV": -0.01}}, {"line": "F 1s", "atom": "F4", "which_is": "F in MoF6, bonded to Mo, and to Ru of the surface", "atoms_like_it_with_itself": 1, "bond_lengths_ang": {"Mo": [1.93], "surface Ru": [2.25]}, "height_over_the_clean_face's_outermost_heavy_atom_ang": 2.2, "binding_energy_eV": {"r²SCAN": 684.29, "RPBE": 684.26, "PBEsol": 684.4}, "shifts": [{"from": "free MoF6's F bonded to Mo", "eV": {"r²SCAN": -4.11, "RPBE": -4.04, "PBEsol": -3.89}, "initial-state_part_in_r²SCAN_eV": -1.27, "final-state_part_in_r²SCAN_eV": -2.84}], "in_r²SCAN": {"bader_charge_without_and_with_the_hole_e": [-0.61, -0.01], "species'_gain_of_bader_electrons_with_the_hole": 0.66, "correction_for_the_hole's_images_already_included_eV": -0.01}}, {"line": "F 1s", "atom": "F5", "which_is": "F in MoF6, bonded to Mo", "atoms_like_it_with_itself": 1, "bond_lengths_ang": {"Mo": [1.88]}, "height_over_the_clean_face's_outermost_heavy_atom_ang": 3.7, "binding_energy_eV": {"r²SCAN": 683.05, "RPBE": 683.14, "PBEsol": 683.23}, "shifts": [{"from": "free MoF6's F bonded to Mo", "eV": {"r²SCAN": -5.34, "RPBE": -5.16, "PBEsol": -5.07}, "initial-state_part_in_r²SCAN_eV": -2.65, "final-state_part_in_r²SCAN_eV": -2.69}], "in_r²SCAN": {"bader_charge_without_and_with_the_hole_e": [-0.57, 0.02], "species'_gain_of_bader_electrons_with_the_hole": 0.82, "correction_for_the_hole's_images_already_included_eV": -0.09}}, {"line": "Ru 3d5/2", "atom": "Ru6", "which_is": "surface Ru bonded to 6 Al and 4 Ru, and to Mo of the species", "atoms_like_it_with_itself": 1, "bond_lengths_ang": {"Al": [2.45, 2.49, 2.66, 2.66, 2.73, 2.74], "Ru": [2.66, 2.66, 2.96, 2.99], "species Mo": [2.3]}, "height_over_the_clean_face's_outermost_heavy_atom_ang": -0.3, "binding_energy_eV": {"r²SCAN": 279.23, "RPBE": 279.23, "PBEsol": 279.2}, "shifts": [{"from": "the substrate's own line", "eV": {"r²SCAN": 0.56, "RPBE": 0.52, "PBEsol": 0.51}, "initial-state_part_in_r²SCAN_eV": 0.48, "final-state_part_in_r²SCAN_eV": 0.08}], "in_r²SCAN": {"bader_charge_without_and_with_the_hole_e": [-1.47, -1.48], "correction_for_the_hole's_images_already_included_eV": 0.0}}, {"line": "Al 2p3/2", "atom": "Al7", "which_is": "surface Al bonded to 6 Ru and 2 Al, and to F of the species", "atoms_like_it_with_itself": 2, "bond_lengths_ang": {"Ru": [2.5, 2.6, 2.6, 2.63, 2.64, 2.73], "Al": [2.91, 3.01], "species F": [1.85]}, "height_over_the_clean_face's_outermost_heavy_atom_ang": 0.1, "binding_energy_eV": {"r²SCAN": 72.39, "RPBE": 72.45, "PBEsol": 72.41}, "shifts": [{"from": "the substrate's own line", "eV": {"r²SCAN": 0.77, "RPBE": 0.75, "PBEsol": 0.74}, "initial-state_part_in_r²SCAN_eV": 0.8, "final-state_part_in_r²SCAN_eV": -0.03}], "in_r²SCAN": {"bader_charge_without_and_with_the_hole_e": [1.98, 0.75], "correction_for_the_hole's_images_already_included_eV": 0.0}}, {"line": "Ru 3d5/2", "atom": "Ru8", "which_is": "surface Ru bonded to 6 Al and 4 Ru, and to F of the species", "atoms_like_it_with_itself": 1, "bond_lengths_ang": {"Al": [2.56, 2.56, 2.59, 2.61, 2.63, 2.63], "Ru": [2.96, 2.98, 2.99, 3.0], "species F": [2.25]}, "height_over_the_clean_face's_outermost_heavy_atom_ang": 0.0, "binding_energy_eV": {"r²SCAN": 278.61, "RPBE": 278.65, "PBEsol": 278.66}, "shifts": [{"from": "the substrate's own line", "eV": {"r²SCAN": -0.05, "RPBE": -0.05, "PBEsol": -0.03}, "initial-state_part_in_r²SCAN_eV": 0.06, "final-state_part_in_r²SCAN_eV": -0.11}], "in_r²SCAN": {"bader_charge_without_and_with_the_hole_e": [-1.56, -1.41], "correction_for_the_hole's_images_already_included_eV": 0.0}}, {"line": "Al 2p3/2", "atom": "Al9", "which_is": "surface Al bonded to 6 Ru and Al, and to F of the species", "atoms_like_it_with_itself": 2, "bond_lengths_ang": {"Ru": [2.52, 2.59, 2.62, 2.65, 2.66, 2.7], "Al": [2.96], "species F": [1.81]}, "height_over_the_clean_face's_outermost_heavy_atom_ang": 0.2, "binding_energy_eV": {"r²SCAN": 72.35, "RPBE": 72.41, "PBEsol": 72.37}, "shifts": [{"from": "the substrate's own line", "eV": {"r²SCAN": 0.73, "RPBE": 0.7, "PBEsol": 0.7}, "initial-state_part_in_r²SCAN_eV": 0.76, "final-state_part_in_r²SCAN_eV": -0.03}], "in_r²SCAN": {"bader_charge_without_and_with_the_hole_e": [1.95, 0.79], "correction_for_the_hole's_images_already_included_eV": 0.0}}], "agreement_of_the_functionals": {"shifts_whose_sign_they_agree_on": 8, "shifts_whose_sign_they_disagree_on": 0, "other_shifts_within_0.1_eV_of_zero_in_one_or_more": 1, "their_mean_span": "0.18 eV, or 6% of the shifts' mean size"}, "clean_face's_top_atoms'_binding_energies_in_r²SCAN_eV": ["Ru bonded to 6 Al and 4 Ru, 0.0 Å deep: 278.53", "Al bonded to 6 Ru and 4 Al, 0.0 Å deep: 71.71", "Al bonded to 8 Ru and 6 Al, 2.1 Å deep: 71.68", "Ru bonded to 8 Al and 6 Ru, 2.1 Å deep: 278.81"], "structure": {"about": "In Å, with z along the outward normal. The atoms with lines are numbered, and the rest of the species and the slab's nearest atoms follow.", "cell_ang": [[11.907, 0.0, 0.0], [-5.954, 8.42, 0.0], [0.0, 0.0, 20.0]], "atoms": ["Mo1 0.00 0.00 0.00", "F2 -1.77 1.39 -0.09", "F3 0.63 -1.99 0.01", "F4 1.91 0.01 0.30", "F5 -0.72 0.01 1.74", "Ru6 -0.51 0.00 -2.24", "Al7 1.03 -2.21 -1.78", "Ru8 2.43 0.01 -1.89", "Al9 -2.03 2.12 -1.73", "F 0.62 1.99 0.01", "F -1.76 -1.40 -0.08", "Al -2.02 -2.13 -1.72", "Al 1.02 2.22 -1.78", "Al 1.09 0.00 -4.10", "Al -2.12 0.00 -4.13", "Ru 2.48 -4.25 -1.95", "Al 3.93 -2.07 -1.93", "Al 3.93 2.08 -1.92", "Ru -3.49 0.00 -1.97", "Ru -0.52 -2.10 -3.87", "Ru -0.52 -4.29 -1.96", "Al 3.95 0.00 -4.00", "Ru -0.52 2.10 -3.87", "Ru 2.46 -2.11 -4.00", "Ru -0.54 4.30 -1.96", "Ru -3.50 2.12 -4.00", "Al 0.97 -6.35 -1.92", "Ru 2.46 2.11 -4.00", "Ru 5.43 0.00 -1.92", "Al 0.97 -4.21 -4.03", "Al -2.01 4.21 -4.04", "Ru 2.48 4.25 -1.95"]}, "run_times": ["the ground state of a slab in VASP, in PBEsol and then RPBE and then r²SCAN (71 atoms): 917 s on 16 vCPUs (AMD EPYC).", "a core hole of a slab in VASP, in PBEsol and then RPBE and then r²SCAN, 9 runs (71 atoms): 652 to 1,947 s each on 16 vCPUs (AMD EPYC, Intel Xeon)."]}